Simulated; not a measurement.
{"series": "Core levels after adsorption of IMe on the metals, nitrides and oxides that meet in selective deposition", "what_changes": "the surface", "about": "These values are gathered from the members' own records, and the series may have further members that aren't given here. A pair of members is compared in the methods that have both. The methods disagree on it if two put it in opposite orders, each by more than any stated margin, and it's otherwise too close to tell if one is within that margin. Signs are counted likewise. A percentage is null where the mean size is within the margin. Agreement between methods doesn't show that they're right.", "quantities": [{"quantity": "C 1s binding energy from the Fermi level, in eV", "methods_and_checks": ["Plane-wave PAW DFT in VASP 6.6.1, as the difference of total energies with and without a core hole, corrected on a surface for the hole's periodic images. Each functional takes the same structure, which r²SCAN+rVV10 in our DFT code relaxed, mostly from a learned potential's proposal. Each element's binding energies are tied to one measured line, so the functionals' agreement on their size shows little, and it's their changes between members that test them. The runs have a frozen core, and on our test molecules r²SCAN's 2p shifts of Al, Si, P and S were on average 6 to 7% larger than all-electron PySCF's, by up to 0.6 eV, and some metals' were off by as large a share or more. A small shift whose initial- and final-state parts nearly cancel can be off by a larger one. A member with unlike atoms of an element gives the sort that its note names. Unless the quantity names an element, that atom can be of another element from one member to the next, as the one that binds comes first. Outside metals each face has its own zero, its vacuum level, so a change of binding energy between faces includes that of their potentials, and spectra wouldn't show it as it stands. Members can differ in their site and coverage, and their own records have the known errors."], "members": [{"member": "bare Cu(111)", "note": "1s of C in IMe, bonded to 2 N, and to Cu of the surface; its sort is unchecked against measurements", "r²SCAN": 285.74, "RPBE": 285.66, "PBEsol": 285.83}, {"member": "bare Co(0001)", "note": "1s of C in IMe, bonded to 2 N, and to Co of the surface; its sort is unchecked against measurements", "r²SCAN": 285.56, "RPBE": 285.55, "PBEsol": 285.71}, {"member": "bare Ru(0001)", "note": "1s of C in IMe, bonded to 2 N, and to 3 Ru of the surface; its sort is unchecked against measurements", "r²SCAN": 285.23, "RPBE": 285.25, "PBEsol": 285.46}, {"member": "Ru(0001), with a quarter layer of O in hcp hollows (2×2)", "note": "1s of C in IMe, bonded to 2 N, and to O of the surface; its own record has a doubt; its sort is unchecked against measurements", "r²SCAN": 287.8, "RPBE": 287.66, "PBEsol": 287.81}, {"member": "bare Mo(110)", "note": "1s of C in IMe, bonded to 2 N, and to 3 Mo of the surface; its sort is unchecked against measurements", "r²SCAN": 284.78, "RPBE": 284.85, "PBEsol": 285.04}, {"member": "Mo(110), with half a layer of O in threefold hollows (2×1)", "note": "1s of C in IMe, bonded to 2 N, and to Mo of the surface; its sort is unchecked against measurements", "r²SCAN": 285.6, "RPBE": 285.54, "PBEsol": 285.71}, {"member": "bare W(110)", "note": "1s of C in IMe, bonded to 2 N, and to 3 W of the surface; its sort is unchecked against measurements", "r²SCAN": 284.91, "RPBE": 284.96, "PBEsol": 285.15}, {"member": "bare TiN(100)", "note": "1s of C in IMe, bonded to 2 N, and to Ti of the surface; its own record has a doubt; its sort is unchecked against measurements. With a hole in every cell the work function is under 2 eV, so the species probably draws too many electrons.", "r²SCAN": 285.8, "RPBE": 285.68, "PBEsol": 285.9}], "agreement": {"margin": 0.1, "all methods": {"on_each_member's_sign": {"agree": 8, "disagree": 0}, "on_each_pair's_order": {"agree": 26, "disagree": 0, "too_close_to_tell": 2}}, "RPBE against r²SCAN": {"on_each_member's_sign": {"agree": 8, "disagree": 0}, "on_each_pair's_order": {"agree": 26, "disagree": 0, "too_close_to_tell": 2}, "mean_difference": -0.0337, "mean_absolute_difference_as_percent_of_the_mean_size": 0.0, "mean_absolute_difference_in_changes_between_members_as_percent_of_their_mean_size": 9.8}, "PBEsol against r²SCAN": {"on_each_member's_sign": {"agree": 8, "disagree": 0}, "on_each_pair's_order": {"agree": 26, "disagree": 0, "too_close_to_tell": 2}, "mean_difference": 0.149, "mean_absolute_difference_as_percent_of_the_mean_size": 0.1, "mean_absolute_difference_in_changes_between_members_as_percent_of_their_mean_size": 10.8}}}, {"quantity": "shift from free IMe's C bonded to 2 N, in eV", "methods_and_checks": ["Plane-wave PAW DFT in VASP 6.6.1, as the difference of total energies with and without a core hole, corrected on a surface for the hole's periodic images. Each functional takes the same structure, which r²SCAN+rVV10 in our DFT code relaxed, mostly from a learned potential's proposal. Each element's binding energies are tied to one measured line, so the functionals' agreement on their size shows little, and it's their changes between members that test them. The runs have a frozen core, and on our test molecules r²SCAN's 2p shifts of Al, Si, P and S were on average 6 to 7% larger than all-electron PySCF's, by up to 0.6 eV, and some metals' were off by as large a share or more. A small shift whose initial- and final-state parts nearly cancel can be off by a larger one. A member with unlike atoms of an element gives the sort that its note names. Unless the quantity names an element, that atom can be of another element from one member to the next, as the one that binds comes first. Outside metals each face has its own zero, its vacuum level, so a change of binding energy between faces includes that of their potentials, and spectra wouldn't show it as it stands. Members can differ in their site and coverage, and their own records have the known errors."], "members": [{"member": "bare Cu(111)", "note": "1s of C in IMe, bonded to 2 N, and to Cu of the surface; counted from free IMe's C bonded to 2 N; its sort is unchecked against measurements", "r²SCAN": 0.55, "RPBE": 0.32, "PBEsol": 0.56}, {"member": "bare Co(0001)", "note": "1s of C in IMe, bonded to 2 N, and to Co of the surface; counted from free IMe's C bonded to 2 N; its sort is unchecked against measurements", "r²SCAN": 0.53, "RPBE": 0.39, "PBEsol": 0.63}, {"member": "bare Ru(0001)", "note": "1s of C in IMe, bonded to 2 N, and to 3 Ru of the surface; counted from free IMe's C bonded to 2 N; its sort is unchecked against measurements", "r²SCAN": 0.23, "RPBE": 0.17, "PBEsol": 0.45}, {"member": "Ru(0001), with a quarter layer of O in hcp hollows (2×2)", "note": "1s of C in IMe, bonded to 2 N, and to O of the surface; counted from free IMe's C bonded to 2 N; its own record has a doubt; its sort is unchecked against measurements", "r²SCAN": 2.96, "RPBE": 2.73, "PBEsol": 2.92}, {"member": "bare Mo(110)", "note": "1s of C in IMe, bonded to 2 N, and to 3 Mo of the surface; counted from free IMe's C bonded to 2 N; its sort is unchecked against measurements", "r²SCAN": -0.64, "RPBE": -0.66, "PBEsol": -0.4}, {"member": "Mo(110), with half a layer of O in threefold hollows (2×1)", "note": "1s of C in IMe, bonded to 2 N, and to Mo of the surface; counted from free IMe's C bonded to 2 N; its sort is unchecked against measurements", "r²SCAN": 0.65, "RPBE": 0.49, "PBEsol": 0.68}, {"member": "bare W(110)", "note": "1s of C in IMe, bonded to 2 N, and to 3 W of the surface; counted from free IMe's C bonded to 2 N; its sort is unchecked against measurements", "r²SCAN": -0.23, "RPBE": -0.31, "PBEsol": -0.12}, {"member": "bare TiN(100)", "note": "1s of C in IMe, bonded to 2 N, and to Ti of the surface; counted from free IMe's C bonded to 2 N; its own record has a doubt; its sort is unchecked against measurements. With a hole in every cell the work function is under 2 eV, so the species probably draws too many electrons.", "r²SCAN": -1.54, "RPBE": -1.65, "PBEsol": -1.38}, {"member": "hydroxylated α-Al₂O₃(0001), with 15.3 bridging OH per nm²", "note": "1s of C in IMe (which has no bond to the surface), bonded to 2 N; counted from free IMe's C bonded to 2 N", "r²SCAN": -0.23, "HSE06": -0.27, "PBEsol": -0.25}, {"member": "hydroxylated monoclinic HfO₂(-111), with 2.3 terminal OH and 2.3 bridging OH per nm²", "note": "1s of C in IMe, bonded to 2 N, and to Hf of the surface; counted from free IMe's C bonded to 2 N; its sort is unchecked against measurements", "r²SCAN": 0.91, "HSE06": 0.93, "PBEsol": 0.85}, {"member": "amorphous SiO₂ with 4.1 OH per nm²", "note": "1s of C in IMe, bonded to 2 N, and to Si of the surface; counted from free IMe's C bonded to 2 N; its sort is unchecked against measurements", "r²SCAN": 2.07, "HSE06": 2.1, "PBEsol": 1.99}, {"member": "amorphous SiO₂ with 4.1 Si–CH₃ per nm²", "note": "1s of C in IMe, bonded to 2 N, and to Si of the surface; counted from free IMe's C bonded to 2 N; its sort is unchecked against measurements", "r²SCAN": 1.37, "HSE06": 1.37, "PBEsol": 1.26}, {"member": "α-cristobalite SiO₂(101) with 2.4 OSiMe₃ and 2.4 OH per nm²", "note": "1s of C in IMe (which has no bond to the surface), bonded to 2 N; counted from free IMe's C bonded to 2 N; its sort is unchecked against measurements", "r²SCAN": 0.23, "HSE06": 0.19, "PBEsol": 0.17}], "agreement": {"margin": 0.1, "all methods": {"on_each_member's_sign": {"agree": 13, "disagree": 0}, "on_each_pair's_order": {"agree": 73, "disagree": 0, "too_close_to_tell": 5}}, "PBEsol against r²SCAN": {"on_each_member's_sign": {"agree": 13, "disagree": 0}, "on_each_pair's_order": {"agree": 73, "disagree": 0, "too_close_to_tell": 5}, "mean_difference": 0.0385, "mean_absolute_difference_as_percent_of_the_mean_size": 10.2, "mean_absolute_difference_in_changes_between_members_as_percent_of_their_mean_size": 10.3}, "RPBE against r²SCAN": {"on_each_member's_sign": {"agree": 8, "disagree": 0}, "on_each_pair's_order": {"agree": 25, "disagree": 0, "too_close_to_tell": 3}, "mean_difference": -0.129, "mean_absolute_difference_as_percent_of_the_mean_size": 14.1, "mean_absolute_difference_in_changes_between_members_as_percent_of_their_mean_size": 6.4}, "HSE06 against r²SCAN": {"on_each_member's_sign": {"agree": 5, "disagree": 0}, "on_each_pair's_order": {"agree": 10, "disagree": 0}, "mean_difference": -0.006, "mean_absolute_difference_as_percent_of_the_mean_size": 2.7, "mean_absolute_difference_in_changes_between_members_as_percent_of_their_mean_size": 3.5}}}, {"quantity": "N 1s binding energy from the Fermi level, in eV", "methods_and_checks": ["Plane-wave PAW DFT in VASP 6.6.1, as the difference of total energies with and without a core hole, corrected on a surface for the hole's periodic images. Each functional takes the same structure, which r²SCAN+rVV10 in our DFT code relaxed, mostly from a learned potential's proposal. Each element's binding energies are tied to one measured line, so the functionals' agreement on their size shows little, and it's their changes between members that test them. The runs have a frozen core, and on our test molecules r²SCAN's 2p shifts of Al, Si, P and S were on average 6 to 7% larger than all-electron PySCF's, by up to 0.6 eV, and some metals' were off by as large a share or more. A small shift whose initial- and final-state parts nearly cancel can be off by a larger one. A member with unlike atoms of an element gives the sort that its note names. Unless the quantity names an element, that atom can be of another element from one member to the next, as the one that binds comes first. Outside metals each face has its own zero, its vacuum level, so a change of binding energy between faces includes that of their potentials, and spectra wouldn't show it as it stands. Members can differ in their site and coverage, and their own records have the known errors."], "members": [{"member": "bare Cu(111)", "note": "1s of N in IMe, bonded to 3 C; its own record has a doubt; its sort is unchecked against measurements. With a hole in every cell the work function is under 2 eV, so the species probably draws too many electrons.", "r²SCAN": 401.0, "RPBE": 400.94, "PBEsol": 401.04}, {"member": "bare Co(0001)", "note": "1s of N in IMe, bonded to 3 C; its own record has a doubt; its sort is unchecked against measurements. With a hole in every cell the work function is under 2 eV, so the species probably draws too many electrons.", "r²SCAN": 400.64, "RPBE": 400.59, "PBEsol": 400.68}, {"member": "bare Ru(0001)", "note": "1s of N in IMe, bonded to 3 C, and to Ru of the surface; its sort is unchecked against measurements", "r²SCAN": 400.18, "RPBE": 400.22, "PBEsol": 400.36}, {"member": "Ru(0001), with a quarter layer of O in hcp hollows (2×2)", "note": "1s of N in IMe, bonded to 3 C, and to Ru of the surface; its own record has a doubt; its sort is unchecked against measurements", "r²SCAN": 400.52, "RPBE": 400.52, "PBEsol": 400.64}, {"member": "bare Mo(110)", "note": "1s of N in IMe, bonded to 3 C, and to Mo of the surface; its sort is unchecked against measurements", "r²SCAN": 400.1, "RPBE": 400.13, "PBEsol": 400.27}, {"member": "Mo(110), with half a layer of O in threefold hollows (2×1)", "note": "1s of N in IMe, bonded to 3 C; its sort is unchecked against measurements", "r²SCAN": 400.7, "RPBE": 400.65, "PBEsol": 400.75}, {"member": "bare W(110)", "note": "1s of N in IMe, bonded to 3 C, and to W of the surface; its sort is unchecked against measurements", "r²SCAN": 400.17, "RPBE": 400.2, "PBEsol": 400.34}, {"member": "bare TiN(100)", "note": "1s of N in IMe, bonded to 3 C; its own record has a doubt; its sort is unchecked against measurements. With a hole in every cell the work function is under 2 eV, so the species probably draws too many electrons.", "r²SCAN": 401.68, "RPBE": 401.55, "PBEsol": 401.69}], "agreement": {"margin": 0.1, "all methods": {"on_each_member's_sign": {"agree": 8, "disagree": 0}, "on_each_pair's_order": {"agree": 23, "disagree": 0, "too_close_to_tell": 5}}, "RPBE against r²SCAN": {"on_each_member's_sign": {"agree": 8, "disagree": 0}, "on_each_pair's_order": {"agree": 23, "disagree": 0, "too_close_to_tell": 5}, "mean_difference": -0.0238, "mean_absolute_difference_as_percent_of_the_mean_size": 0.0, "mean_absolute_difference_in_changes_between_members_as_percent_of_their_mean_size": 11.4}, "PBEsol against r²SCAN": {"on_each_member's_sign": {"agree": 8, "disagree": 0}, "on_each_pair's_order": {"agree": 23, "disagree": 0, "too_close_to_tell": 5}, "mean_difference": 0.0975, "mean_absolute_difference_as_percent_of_the_mean_size": 0.0, "mean_absolute_difference_in_changes_between_members_as_percent_of_their_mean_size": 13.6}}}, {"quantity": "shift from free IMe's N bonded to 3 C, in eV", "methods_and_checks": ["Plane-wave PAW DFT in VASP 6.6.1, as the difference of total energies with and without a core hole, corrected on a surface for the hole's periodic images. Each functional takes the same structure, which r²SCAN+rVV10 in our DFT code relaxed, mostly from a learned potential's proposal. Each element's binding energies are tied to one measured line, so the functionals' agreement on their size shows little, and it's their changes between members that test them. The runs have a frozen core, and on our test molecules r²SCAN's 2p shifts of Al, Si, P and S were on average 6 to 7% larger than all-electron PySCF's, by up to 0.6 eV, and some metals' were off by as large a share or more. A small shift whose initial- and final-state parts nearly cancel can be off by a larger one. A member with unlike atoms of an element gives the sort that its note names. Unless the quantity names an element, that atom can be of another element from one member to the next, as the one that binds comes first. Outside metals each face has its own zero, its vacuum level, so a change of binding energy between faces includes that of their potentials, and spectra wouldn't show it as it stands. Members can differ in their site and coverage, and their own records have the known errors."], "members": [{"member": "bare Cu(111)", "note": "1s of N in IMe, bonded to 3 C; counted from free IMe's N bonded to 3 C; its own record has a doubt; its sort is unchecked against measurements. With a hole in every cell the work function is under 2 eV, so the species probably draws too many electrons.", "r²SCAN": 0.05, "RPBE": -0.17, "PBEsol": 0.0}, {"member": "bare Co(0001)", "note": "1s of N in IMe, bonded to 3 C; counted from free IMe's N bonded to 3 C; its own record has a doubt; its sort is unchecked against measurements. With a hole in every cell the work function is under 2 eV, so the species probably draws too many electrons.", "r²SCAN": -0.15, "RPBE": -0.36, "PBEsol": -0.19}, {"member": "bare Ru(0001)", "note": "1s of N in IMe, bonded to 3 C, and to Ru of the surface; counted from free IMe's N bonded to 3 C; its sort is unchecked against measurements", "r²SCAN": -0.57, "RPBE": -0.64, "PBEsol": -0.43}, {"member": "Ru(0001), with a quarter layer of O in hcp hollows (2×2)", "note": "1s of N in IMe, bonded to 3 C, and to Ru of the surface; counted from free IMe's N bonded to 3 C; its own record has a doubt; its sort is unchecked against measurements", "r²SCAN": -0.07, "RPBE": -0.19, "PBEsol": -0.02}, {"member": "bare Mo(110)", "note": "1s of N in IMe, bonded to 3 C, and to Mo of the surface; counted from free IMe's N bonded to 3 C; its sort is unchecked against measurements", "r²SCAN": -1.07, "RPBE": -1.15, "PBEsol": -0.96}, {"member": "Mo(110), with half a layer of O in threefold hollows (2×1)", "note": "1s of N in IMe, bonded to 3 C; counted from free IMe's N bonded to 3 C; its sort is unchecked against measurements", "r²SCAN": -0.01, "RPBE": -0.18, "PBEsol": -0.06}, {"member": "bare W(110)", "note": "1s of N in IMe, bonded to 3 C, and to W of the surface; counted from free IMe's N bonded to 3 C; its sort is unchecked against measurements", "r²SCAN": -0.72, "RPBE": -0.84, "PBEsol": -0.7}, {"member": "bare TiN(100)", "note": "1s of N in IMe, bonded to 3 C; counted from free IMe's N bonded to 3 C; its own record has a doubt; its sort is unchecked against measurements. With a hole in every cell the work function is under 2 eV, so the species probably draws too many electrons.", "r²SCAN": -1.42, "RPBE": -1.55, "PBEsol": -1.37}, {"member": "hydroxylated α-Al₂O₃(0001), with 15.3 bridging OH per nm²", "note": "1s of N in IMe (which has no bond to the surface), bonded to 3 C; counted from free IMe's N bonded to 3 C", "r²SCAN": -0.26, "HSE06": -0.28, "PBEsol": -0.3}, {"member": "hydroxylated monoclinic HfO₂(-111), with 2.3 terminal OH and 2.3 bridging OH per nm²", "note": "1s of N in IMe, bonded to 3 C; counted from free IMe's N bonded to 3 C; its sort is unchecked against measurements", "r²SCAN": 0.49, "HSE06": 0.52, "PBEsol": 0.41}, {"member": "amorphous SiO₂ with 4.1 OH per nm²", "note": "1s of N in IMe, bonded to 3 C; counted from free IMe's N bonded to 3 C; its sort is unchecked against measurements", "r²SCAN": 1.4, "HSE06": 1.44, "PBEsol": 1.31}, {"member": "amorphous SiO₂ with 4.1 Si–CH₃ per nm²", "note": "1s of N in IMe, bonded to 3 C; counted from free IMe's N bonded to 3 C; its sort is unchecked against measurements", "r²SCAN": 0.74, "HSE06": 0.75, "PBEsol": 0.62}, {"member": "α-cristobalite SiO₂(101) with 2.4 OSiMe₃ and 2.4 OH per nm²", "note": "1s of N in IMe (which has no bond to the surface), bonded to 3 C; counted from free IMe's N bonded to 3 C; its sort is unchecked against measurements", "r²SCAN": 0.11, "HSE06": 0.11, "PBEsol": 0.04}], "agreement": {"margin": 0.1, "all methods": {"on_each_member's_sign": {"agree": 9, "disagree": 0, "too_close_to_tell": 4}, "on_each_pair's_order": {"agree": 71, "disagree": 0, "too_close_to_tell": 7}}, "PBEsol against r²SCAN": {"on_each_member's_sign": {"agree": 9, "disagree": 0, "too_close_to_tell": 4}, "on_each_pair's_order": {"agree": 71, "disagree": 0, "too_close_to_tell": 7}, "mean_difference": -0.0131, "mean_absolute_difference_as_percent_of_the_mean_size": 12.9, "mean_absolute_difference_in_changes_between_members_as_percent_of_their_mean_size": 10.7}, "RPBE against r²SCAN": {"on_each_member's_sign": {"agree": 5, "disagree": 0, "too_close_to_tell": 3}, "on_each_pair's_order": {"agree": 24, "disagree": 0, "too_close_to_tell": 4}, "mean_difference": -0.14, "mean_absolute_difference_as_percent_of_the_mean_size": 27.6, "mean_absolute_difference_in_changes_between_members_as_percent_of_their_mean_size": 10.4}, "HSE06 against r²SCAN": {"on_each_member's_sign": {"agree": 5, "disagree": 0}, "on_each_pair's_order": {"agree": 10, "disagree": 0}, "mean_difference": 0.012, "mean_absolute_difference_as_percent_of_the_mean_size": 3.3, "mean_absolute_difference_in_changes_between_members_as_percent_of_their_mean_size": 3.8}}}, {"quantity": "shift from free IMe's C bonded to 3 H and N, in eV", "methods_and_checks": ["Plane-wave PAW DFT in VASP 6.6.1, as the difference of total energies with and without a core hole, corrected on a surface for the hole's periodic images. Each functional takes the same structure, which r²SCAN+rVV10 in our DFT code relaxed, mostly from a learned potential's proposal. Each element's binding energies are tied to one measured line, so the functionals' agreement on their size shows little, and it's their changes between members that test them. The runs have a frozen core, and on our test molecules r²SCAN's 2p shifts of Al, Si, P and S were on average 6 to 7% larger than all-electron PySCF's, by up to 0.6 eV, and some metals' were off by as large a share or more. A small shift whose initial- and final-state parts nearly cancel can be off by a larger one. A member with unlike atoms of an element gives the sort that its note names. Unless the quantity names an element, that atom can be of another element from one member to the next, as the one that binds comes first. Outside metals each face has its own zero, its vacuum level, so a change of binding energy between faces includes that of their potentials, and spectra wouldn't show it as it stands. Members can differ in their site and coverage, and their own records have the known errors."], "members": [{"member": "bare Cu(111)", "note": "1s of C in IMe, bonded to 3 H and N; counted from free IMe's C bonded to 3 H and N; its own record has a doubt; its sort is unchecked against measurements. With a hole in every cell the work function is under 2 eV, so the species probably draws too many electrons.", "r²SCAN": -0.64, "RPBE": -0.85, "PBEsol": -0.68}, {"member": "bare Co(0001)", "note": "1s of C in IMe, bonded to 3 H and N; counted from free IMe's C bonded to 3 H and N; its own record has a doubt; its sort is unchecked against measurements. With a hole in every cell the work function is under 2 eV, so the species probably draws too many electrons.", "r²SCAN": -0.76, "RPBE": -0.96, "PBEsol": -0.79}, {"member": "bare Ru(0001)", "note": "1s of C in IMe, bonded to 3 H and N; counted from free IMe's C bonded to 3 H and N; its sort is unchecked against measurements", "r²SCAN": -0.74, "RPBE": -0.88, "PBEsol": -0.71}, {"member": "Ru(0001), with a quarter layer of O in hcp hollows (2×2)", "note": "1s of C in IMe, bonded to 3 H and N; counted from free IMe's C bonded to 3 H and N; its own record has a doubt; its sort is unchecked against measurements", "r²SCAN": -0.32, "RPBE": -0.47, "PBEsol": -0.33}, {"member": "bare Mo(110)", "note": "1s of C in IMe, bonded to 3 H and N; counted from free IMe's C bonded to 3 H and N; its sort is unchecked against measurements", "r²SCAN": -1.02, "RPBE": -1.16, "PBEsol": -0.98}, {"member": "Mo(110), with half a layer of O in threefold hollows (2×1)", "note": "1s of C in IMe, bonded to 3 H and N; counted from free IMe's C bonded to 3 H and N; its sort is unchecked against measurements", "r²SCAN": -0.47, "RPBE": -0.61, "PBEsol": -0.51}, {"member": "bare W(110)", "note": "1s of C in IMe, bonded to 3 H and N; counted from free IMe's C bonded to 3 H and N; its sort is unchecked against measurements", "r²SCAN": -0.75, "RPBE": -0.92, "PBEsol": -0.79}, {"member": "bare TiN(100)", "note": "1s of C in IMe, bonded to 3 H and N; counted from free IMe's C bonded to 3 H and N; its own record has a doubt; its sort is unchecked against measurements. With a hole in every cell the work function is under 2 eV, so the species probably draws too many electrons.", "r²SCAN": -1.36, "RPBE": -1.55, "PBEsol": -1.37}, {"member": "hydroxylated α-Al₂O₃(0001), with 15.3 bridging OH per nm²", "note": "1s of C in IMe (which has no bond to the surface), bonded to 3 H and N; counted from free IMe's C bonded to 3 H and N", "r²SCAN": -0.79, "HSE06": -0.79, "PBEsol": -0.83}, {"member": "hydroxylated monoclinic HfO₂(-111), with 2.3 terminal OH and 2.3 bridging OH per nm²", "note": "1s of C in IMe, bonded to 3 H and N; counted from free IMe's C bonded to 3 H and N; its sort is unchecked against measurements", "r²SCAN": -0.28, "HSE06": -0.26, "PBEsol": -0.36}, {"member": "amorphous SiO₂ with 4.1 OH per nm²", "note": "1s of C in IMe, bonded to 3 H and N; counted from free IMe's C bonded to 3 H and N; its sort is unchecked against measurements", "r²SCAN": 0.48, "HSE06": 0.51, "PBEsol": 0.42}, {"member": "amorphous SiO₂ with 4.1 Si–CH₃ per nm²", "note": "1s of C in IMe, bonded to 3 H and N; counted from free IMe's C bonded to 3 H and N; its sort is unchecked against measurements", "r²SCAN": -0.45, "HSE06": -0.45, "PBEsol": -0.55}, {"member": "α-cristobalite SiO₂(101) with 2.4 OSiMe₃ and 2.4 OH per nm²", "note": "1s of C in IMe (which has no bond to the surface), bonded to 3 H and N; counted from free IMe's C bonded to 3 H and N; its sort is unchecked against measurements", "r²SCAN": -0.56, "HSE06": -0.56, "PBEsol": -0.62}], "agreement": {"margin": 0.1, "all methods": {"on_each_member's_sign": {"agree": 13, "disagree": 0}, "on_each_pair's_order": {"agree": 64, "disagree": 0, "too_close_to_tell": 14}}, "PBEsol against r²SCAN": {"on_each_member's_sign": {"agree": 13, "disagree": 0}, "on_each_pair's_order": {"agree": 65, "disagree": 0, "too_close_to_tell": 13}, "mean_difference": -0.0338, "mean_absolute_difference_as_percent_of_the_mean_size": 6.7, "mean_absolute_difference_in_changes_between_members_as_percent_of_their_mean_size": 9.6}, "RPBE against r²SCAN": {"on_each_member's_sign": {"agree": 8, "disagree": 0}, "on_each_pair's_order": {"agree": 23, "disagree": 0, "too_close_to_tell": 5}, "mean_difference": -0.167, "mean_absolute_difference_as_percent_of_the_mean_size": 22.1, "mean_absolute_difference_in_changes_between_members_as_percent_of_their_mean_size": 9.2}, "HSE06 against r²SCAN": {"on_each_member's_sign": {"agree": 5, "disagree": 0}, "on_each_pair's_order": {"agree": 10, "disagree": 0}, "mean_difference": 0.01, "mean_absolute_difference_as_percent_of_the_mean_size": 2.0, "mean_absolute_difference_in_changes_between_members_as_percent_of_their_mean_size": 2.8}}}, {"quantity": "shift from free IMe's C bonded to H, C and N, in eV", "methods_and_checks": ["Plane-wave PAW DFT in VASP 6.6.1, as the difference of total energies with and without a core hole, corrected on a surface for the hole's periodic images. Each functional takes the same structure, which r²SCAN+rVV10 in our DFT code relaxed, mostly from a learned potential's proposal. Each element's binding energies are tied to one measured line, so the functionals' agreement on their size shows little, and it's their changes between members that test them. The runs have a frozen core, and on our test molecules r²SCAN's 2p shifts of Al, Si, P and S were on average 6 to 7% larger than all-electron PySCF's, by up to 0.6 eV, and some metals' were off by as large a share or more. A small shift whose initial- and final-state parts nearly cancel can be off by a larger one. A member with unlike atoms of an element gives the sort that its note names. Unless the quantity names an element, that atom can be of another element from one member to the next, as the one that binds comes first. Outside metals each face has its own zero, its vacuum level, so a change of binding energy between faces includes that of their potentials, and spectra wouldn't show it as it stands. Members can differ in their site and coverage, and their own records have the known errors."], "members": [{"member": "bare Cu(111)", "note": "1s of C in IMe, bonded to H, C and N; counted from free IMe's C bonded to H, C and N; its own record has a doubt; its sort is unchecked against measurements. With a hole in every cell the work function is under 2 eV, so the species probably draws too many electrons.", "r²SCAN": 0.15, "RPBE": -0.09, "PBEsol": 0.1}, {"member": "bare Co(0001)", "note": "1s of C in IMe, bonded to H, C and N; counted from free IMe's C bonded to H, C and N; its own record has a doubt; its sort is unchecked against measurements. With a hole in every cell the work function is under 2 eV, so the species probably draws too many electrons.", "r²SCAN": 0.09, "RPBE": -0.15, "PBEsol": 0.04}, {"member": "bare Ru(0001)", "note": "1s of C in IMe, bonded to H, C and N, and to Ru of the surface; counted from free IMe's C bonded to H, C and N; its sort is unchecked against measurements", "r²SCAN": -0.59, "RPBE": -0.65, "PBEsol": -0.42}, {"member": "Ru(0001), with a quarter layer of O in hcp hollows (2×2)", "note": "1s of C in IMe, bonded to H, C and N, and to Ru of the surface; counted from free IMe's C bonded to H, C and N; its own record has a doubt; its sort is unchecked against measurements", "r²SCAN": -0.21, "RPBE": -0.3, "PBEsol": -0.1}, {"member": "bare Mo(110)", "note": "1s of C in IMe, bonded to H, N and C, and to Mo of the surface; counted from free IMe's C bonded to H, C and N; its sort is unchecked against measurements", "r²SCAN": -1.12, "RPBE": -1.17, "PBEsol": -0.94}, {"member": "Mo(110), with half a layer of O in threefold hollows (2×1)", "note": "1s of C in IMe, bonded to H, C and N; counted from free IMe's C bonded to H, C and N; its sort is unchecked against measurements", "r²SCAN": 0.03, "RPBE": -0.13, "PBEsol": -0.01}, {"member": "bare W(110)", "note": "1s of C in IMe, bonded to H, N and C, and to W of the surface; counted from free IMe's C bonded to H, C and N; its sort is unchecked against measurements", "r²SCAN": -0.75, "RPBE": -0.86, "PBEsol": -0.7}, {"member": "bare TiN(100)", "note": "1s of C in IMe, bonded to H, C and N; counted from free IMe's C bonded to H, C and N; its own record has a doubt; its sort is unchecked against measurements. With a hole in every cell the work function is under 2 eV, so the species probably draws too many electrons.", "r²SCAN": -1.52, "RPBE": -1.67, "PBEsol": -1.46}, {"member": "hydroxylated α-Al₂O₃(0001), with 15.3 bridging OH per nm²", "note": "1s of C in IMe (which has no bond to the surface), bonded to H, C and N; counted from free IMe's C bonded to H, C and N", "r²SCAN": -0.24, "HSE06": -0.25, "PBEsol": -0.27}, {"member": "hydroxylated monoclinic HfO₂(-111), with 2.3 terminal OH and 2.3 bridging OH per nm²", "note": "1s of C in IMe, bonded to H, C and N; counted from free IMe's C bonded to H, C and N; its sort is unchecked against measurements", "r²SCAN": 0.4, "HSE06": 0.42, "PBEsol": 0.34}, {"member": "amorphous SiO₂ with 4.1 OH per nm²", "note": "1s of C in IMe, bonded to H, C and N; counted from free IMe's C bonded to H, C and N; its sort is unchecked against measurements", "r²SCAN": 1.2, "HSE06": 1.24, "PBEsol": 1.14}, {"member": "amorphous SiO₂ with 4.1 Si–CH₃ per nm²", "note": "1s of C in IMe, bonded to H, C and N; counted from free IMe's C bonded to H, C and N; its sort is unchecked against measurements", "r²SCAN": 0.51, "HSE06": 0.52, "PBEsol": 0.42}, {"member": "α-cristobalite SiO₂(101) with 2.4 OSiMe₃ and 2.4 OH per nm²", "note": "1s of C in IMe (which has no bond to the surface), bonded to H, C and N; counted from free IMe's C bonded to H, C and N; its sort is unchecked against measurements", "r²SCAN": 0.09, "HSE06": 0.09, "PBEsol": 0.04}], "agreement": {"margin": 0.1, "all methods": {"on_each_member's_sign": {"agree": 8, "disagree": 0, "too_close_to_tell": 5}, "on_each_pair's_order": {"agree": 69, "disagree": 0, "too_close_to_tell": 9}}, "PBEsol against r²SCAN": {"on_each_member's_sign": {"agree": 8, "disagree": 0, "too_close_to_tell": 5}, "on_each_pair's_order": {"agree": 70, "disagree": 0, "too_close_to_tell": 8}, "mean_difference": 0.0108, "mean_absolute_difference_as_percent_of_the_mean_size": 14.5, "mean_absolute_difference_in_changes_between_members_as_percent_of_their_mean_size": 12.4}, "RPBE against r²SCAN": {"on_each_member's_sign": {"agree": 5, "disagree": 0, "too_close_to_tell": 3}, "on_each_pair's_order": {"agree": 25, "disagree": 0, "too_close_to_tell": 3}, "mean_difference": -0.137, "mean_absolute_difference_as_percent_of_the_mean_size": 24.7, "mean_absolute_difference_in_changes_between_members_as_percent_of_their_mean_size": 12.1}, "HSE06 against r²SCAN": {"on_each_member's_sign": {"agree": 4, "disagree": 0, "too_close_to_tell": 1}, "on_each_pair's_order": {"agree": 9, "disagree": 0, "too_close_to_tell": 1}, "mean_difference": 0.012, "mean_absolute_difference_as_percent_of_the_mean_size": 3.3, "mean_absolute_difference_in_changes_between_members_as_percent_of_their_mean_size": 3.6}}}, {"quantity": "shift from the substrate's own line, of a surface atom that the species has changed, in eV", "methods_and_checks": ["Plane-wave PAW DFT in VASP 6.6.1, as the difference of total energies with and without a core hole, corrected on a surface for the hole's periodic images. Each functional takes the same structure, which r²SCAN+rVV10 in our DFT code relaxed, mostly from a learned potential's proposal. Each element's binding energies are tied to one measured line, so the functionals' agreement on their size shows little, and it's their changes between members that test them. The runs have a frozen core, and on our test molecules r²SCAN's 2p shifts of Al, Si, P and S were on average 6 to 7% larger than all-electron PySCF's, by up to 0.6 eV, and some metals' were off by as large a share or more. A small shift whose initial- and final-state parts nearly cancel can be off by a larger one. A member with unlike atoms of an element gives the sort that its note names. Unless the quantity names an element, that atom can be of another element from one member to the next, as the one that binds comes first. Outside metals each face has its own zero, its vacuum level, so a change of binding energy between faces includes that of their potentials, and spectra wouldn't show it as it stands. Members can differ in their site and coverage, and their own records have the known errors."], "members": [{"member": "bare Cu(111)", "note": "2p3/2 of surface Cu bonded to 9 Cu, and to C of the species; its sort is unchecked against measurements", "r²SCAN": 0.0, "RPBE": 0.0, "PBEsol": 0.01}, {"member": "bare Co(0001)", "note": "2p3/2 of surface Co bonded to 9 Co, and to C of the species; its own record has a doubt; its sort is unchecked against measurements", "r²SCAN": -0.01, "RPBE": -0.03, "PBEsol": -0.04}, {"member": "bare Ru(0001)", "note": "3d5/2 of surface Ru bonded to 9 Ru, and to N and C of the species; its sort is unchecked against measurements", "r²SCAN": -0.06, "RPBE": -0.04, "PBEsol": -0.04}, {"member": "Ru(0001), with a quarter layer of O in hcp hollows (2×2)", "note": "3d5/2 of surface Ru bonded to 9 Ru, and to N of the species; its own record has a doubt; its sort is unchecked against measurements", "r²SCAN": -0.03, "RPBE": -0.03, "PBEsol": -0.02}, {"member": "bare Mo(110)", "note": "3d5/2 of surface Mo bonded to 10 Mo, and to N and C of the species; its sort is unchecked against measurements", "r²SCAN": 0.08, "RPBE": 0.06, "PBEsol": 0.06}, {"member": "Mo(110), with half a layer of O in threefold hollows (2×1)", "note": "3d5/2 of surface Mo bonded to O and 10 Mo, and to C of the species; its sort is unchecked against measurements", "r²SCAN": 0.21, "RPBE": 0.16, "PBEsol": 0.16}, {"member": "bare W(110)", "note": "4f7/2 of surface W bonded to 10 W, and to N and C of the species; its sort is unchecked against measurements", "r²SCAN": 0.1, "RPBE": 0.09, "PBEsol": 0.09}, {"member": "bare TiN(100)", "note": "2p3/2 of surface Ti bonded to 5 N, and to C of the species; its own record has a doubt; its sort is unchecked against measurements. With a hole in every cell the work function is under 2 eV, so the species probably draws too many electrons.", "r²SCAN": 0.17, "RPBE": 0.13, "PBEsol": 0.12}, {"member": "hydroxylated monoclinic HfO₂(-111), with 2.3 terminal OH and 2.3 bridging OH per nm²", "note": "4f7/2 of surface Hf bonded to 6 O, and to C of the species; its sort is unchecked against measurements", "r²SCAN": 0.1, "HSE06": 0.12, "PBEsol": 0.1}, {"member": "amorphous SiO₂ with 4.1 OH per nm²", "note": "2p3/2 of surface Si bonded to 4 O, and to C of the species; its sort is unchecked against measurements", "r²SCAN": -0.42, "HSE06": -0.41, "PBEsol": -0.38}, {"member": "amorphous SiO₂ with 4.1 Si–CH₃ per nm²", "note": "2p3/2 of surface Si bonded to 4 O, and to C of the species; its sort is unchecked against measurements", "r²SCAN": -0.4, "HSE06": -0.37, "PBEsol": -0.39}], "agreement": {"margin": 0.1, "all methods": {"on_each_member's_sign": {"agree": 4, "disagree": 0, "too_close_to_tell": 7}, "on_each_pair's_order": {"agree": 32, "disagree": 0, "too_close_to_tell": 23}}, "PBEsol against r²SCAN": {"on_each_member's_sign": {"agree": 4, "disagree": 0, "too_close_to_tell": 7}, "on_each_pair's_order": {"agree": 32, "disagree": 0, "too_close_to_tell": 23}, "mean_difference": -0.00636, "mean_absolute_difference_as_percent_of_the_mean_size": 15.8, "mean_absolute_difference_in_changes_between_members_as_percent_of_their_mean_size": 14.9}, "RPBE against r²SCAN": {"on_each_member's_sign": {"agree": 2, "disagree": 0, "too_close_to_tell": 6}, "on_each_pair's_order": {"agree": 11, "disagree": 0, "too_close_to_tell": 17}, "mean_difference": -0.015, "mean_absolute_difference_as_percent_of_the_mean_size": null, "mean_absolute_difference_in_changes_between_members_as_percent_of_their_mean_size": 23.0}, "HSE06 against r²SCAN": {"on_each_member's_sign": {"agree": 2, "disagree": 0, "too_close_to_tell": 1}, "on_each_pair's_order": {"agree": 2, "disagree": 0, "too_close_to_tell": 1}, "mean_difference": 0.02, "mean_absolute_difference_as_percent_of_the_mean_size": 6.5, "mean_absolute_difference_in_changes_between_members_as_percent_of_their_mean_size": 3.8}}}, {"quantity": "N 1s binding energy from the clean face's vacuum level, in eV", "methods_and_checks": ["Plane-wave PAW DFT in VASP 6.6.1, as the difference of total energies with and without a core hole, corrected on a surface for the hole's periodic images. Each functional takes the same structure, which r²SCAN+rVV10 in our DFT code relaxed, mostly from a learned potential's proposal. Each element's binding energies are tied to one measured line, so the functionals' agreement on their size shows little, and it's their changes between members that test them. The runs have a frozen core, and on our test molecules r²SCAN's 2p shifts of Al, Si, P and S were on average 6 to 7% larger than all-electron PySCF's, by up to 0.6 eV, and some metals' were off by as large a share or more. A small shift whose initial- and final-state parts nearly cancel can be off by a larger one. A member with unlike atoms of an element gives the sort that its note names. Unless the quantity names an element, that atom can be of another element from one member to the next, as the one that binds comes first. Outside metals each face has its own zero, its vacuum level, so a change of binding energy between faces includes that of their potentials, and spectra wouldn't show it as it stands. Members can differ in their site and coverage, and their own records have the known errors."], "members": [{"member": "hydroxylated α-Al₂O₃(0001), with 15.3 bridging OH per nm²", "note": "1s of N in IMe (which has no bond to the surface), bonded to 3 C", "r²SCAN": 405.55, "HSE06": 405.56, "PBEsol": 405.67}, {"member": "hydroxylated monoclinic HfO₂(-111), with 2.3 terminal OH and 2.3 bridging OH per nm²", "note": "1s of N in IMe, bonded to 3 C; its sort is unchecked against measurements", "r²SCAN": 406.3, "HSE06": 406.36, "PBEsol": 406.37}, {"member": "amorphous SiO₂ with 4.1 OH per nm²", "note": "1s of N in IMe, bonded to 3 C; its sort is unchecked against measurements", "r²SCAN": 407.21, "HSE06": 407.28, "PBEsol": 407.27}, {"member": "amorphous SiO₂ with 4.1 Si–CH₃ per nm²", "note": "1s of N in IMe, bonded to 3 C; its sort is unchecked against measurements", "r²SCAN": 406.55, "HSE06": 406.59, "PBEsol": 406.58}, {"member": "α-cristobalite SiO₂(101) with 2.4 OSiMe₃ and 2.4 OH per nm²", "note": "1s of N in IMe (which has no bond to the surface), bonded to 3 C; its sort is unchecked against measurements", "r²SCAN": 405.91, "HSE06": 405.95, "PBEsol": 406.0}], "agreement": {"margin": 0.1, "all methods": {"on_each_member's_sign": {"agree": 5, "disagree": 0}, "on_each_pair's_order": {"agree": 10, "disagree": 0}}, "HSE06 against r²SCAN": {"on_each_member's_sign": {"agree": 5, "disagree": 0}, "on_each_pair's_order": {"agree": 10, "disagree": 0}, "mean_difference": 0.044, "mean_absolute_difference_as_percent_of_the_mean_size": 0.0, "mean_absolute_difference_in_changes_between_members_as_percent_of_their_mean_size": 3.5}, "PBEsol against r²SCAN": {"on_each_member's_sign": {"agree": 5, "disagree": 0}, "on_each_pair's_order": {"agree": 10, "disagree": 0}, "mean_difference": 0.074, "mean_absolute_difference_as_percent_of_the_mean_size": 0.0, "mean_absolute_difference_in_changes_between_members_as_percent_of_their_mean_size": 5.3}}}, {"quantity": "C 1s binding energy from the clean face's vacuum level, in eV", "methods_and_checks": ["Plane-wave PAW DFT in VASP 6.6.1, as the difference of total energies with and without a core hole, corrected on a surface for the hole's periodic images. Each functional takes the same structure, which r²SCAN+rVV10 in our DFT code relaxed, mostly from a learned potential's proposal. Each element's binding energies are tied to one measured line, so the functionals' agreement on their size shows little, and it's their changes between members that test them. The runs have a frozen core, and on our test molecules r²SCAN's 2p shifts of Al, Si, P and S were on average 6 to 7% larger than all-electron PySCF's, by up to 0.6 eV, and some metals' were off by as large a share or more. A small shift whose initial- and final-state parts nearly cancel can be off by a larger one. A member with unlike atoms of an element gives the sort that its note names. Unless the quantity names an element, that atom can be of another element from one member to the next, as the one that binds comes first. Outside metals each face has its own zero, its vacuum level, so a change of binding energy between faces includes that of their potentials, and spectra wouldn't show it as it stands. Members can differ in their site and coverage, and their own records have the known errors."], "members": [{"member": "hydroxylated α-Al₂O₃(0001), with 15.3 bridging OH per nm²", "note": "1s of C in IMe (which has no bond to the surface), bonded to 2 N", "r²SCAN": 289.82, "HSE06": 289.98, "PBEsol": 289.94}, {"member": "hydroxylated monoclinic HfO₂(-111), with 2.3 terminal OH and 2.3 bridging OH per nm²", "note": "1s of C in IMe, bonded to 2 N, and to Hf of the surface; its sort is unchecked against measurements", "r²SCAN": 290.96, "HSE06": 291.17, "PBEsol": 291.04}, {"member": "amorphous SiO₂ with 4.1 OH per nm²", "note": "1s of C in IMe, bonded to 2 N, and to Si of the surface; its sort is unchecked against measurements", "r²SCAN": 292.12, "HSE06": 292.34, "PBEsol": 292.18}, {"member": "amorphous SiO₂ with 4.1 Si–CH₃ per nm²", "note": "1s of C in IMe, bonded to 2 N, and to Si of the surface; its sort is unchecked against measurements", "r²SCAN": 291.42, "HSE06": 291.61, "PBEsol": 291.45}, {"member": "α-cristobalite SiO₂(101) with 2.4 OSiMe₃ and 2.4 OH per nm²", "note": "1s of C in IMe (which has no bond to the surface), bonded to 3 H and N; its sort is unchecked against measurements", "r²SCAN": 291.19, "HSE06": 291.21, "PBEsol": 291.11}]}]}